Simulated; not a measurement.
{"formula": "Ga2Sn2S5", "space_group": "Pna2_1", "property": "the band gap in LAK, TASK, mTASK or HLE17, semilocal stand-ins for a hybrid", "method": {"name": "a meta-GGA made for gaps, starting from the crystal as relaxed in r²SCAN", "program": "VASP 6.6.1", "settings": {"functional": "mTASK"}, "run_in": "mTASK", "in_general": "Each meta-GGA is self-consistent on the ground state's structure and magnetic order, without spin–orbit coupling. Against measured gaps, our mean signed errors for s–p semiconductors and for insulators over 4.5 eV were: TASK +0.1 and −0.5 eV, mTASK +0.4 and +0.5, LAK −0.2 and −2.4, HLE17 −0.3 and −1.7, and r²SCAN −0.6 and −2.5. All were low for oxides with empty d shells, and TASK averaged −0.7 in oxides and fluorides. VASP gives the levels, and our own scripts find the band edges. Any check in GPAW calls Libxc through a wrapper of our own for LAK and HLE17, and makes some of its PAW files afresh."}, "values": {"band_gap_in_mTASK_in_eV": 2.79, "excess_of_the_least_direct_gap_over_the_band_gap_in_mTASK_in_eV": 0.12}, "structure": {"cell": {"a": 12.554, "b": 6.328, "c": 10.973}, "sites": [["Ga", "4a", 0.1815, 0.1546, 0], ["Ga", "4a", 0.2307, 0.6471, 0.1663], ["Sn", "4a", 0.0215, 0.4469, 0.5256], ["Sn", "4a", 0.0377, 0.0496, 0.297], ["S", "4a", 0.0059, 0.1438, 0.0588], ["S", "4a", 0.0597, 0.6469, 0.2416], ["S", "4a", 0.1736, 0.9802, 0.8157], ["S", "4a", 0.2131, 0.4904, 0.6424], ["S", "4a", 0.228, 0.4956, 0.9799]], "relaxed_in": "r²SCAN", "starting_structure": "a measured one from the Crystallography Open Database"}, "notes_on_the_results": {"notes": ["Band gap in mTASK, by VASP, on the structure that r²SCAN gave: 2.79 eV, indirect, from a point near k = (0, 0.13, 0) to a point near k = (0.5, 0.34, 0.1). The least direct gap is 2.91 eV, at a point near k = (0.01, 0.28, 0). Here k is in the reciprocal axes of the conventional cell.", "Band gap in r²SCAN itself, by our DFT code in the ground state: 1.98 eV, indirect, from a point near k = (0, 0.16, 0) to a point near k = (0.36, 0.32, 0.02)."]}, "run_times": {"this_calculation": ["VASP, mTASK ground state and band-edge search (36 atoms, 12 k-points): 2.0 h on 16 vCPUs (AMD EPYC)."]}}